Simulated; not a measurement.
{"material": "amorphous Ge₁₉Sb₁₇Se₆₄", "nominal_atomic_percent": {"Ge": 19.0, "Sb": 17.0, "Se": 64.0}, "how_its_cells_were_made": "A learned potential (a NEP) cooled 6 melts of about 100 atoms (starting temperature 1200 K) at 0.7 K/ps, under 0.3 GPa, and another, PET-MAD, annealed them. VASP, in r²SCAN+rVV10 without spin, then relaxed each glass's atoms and volume at 0 K. The melts were cooled under a load, which was chosen to bring six trial glasses near their measured densities. So fast a quench leaves more disorder than a real glass has, and the composition may really crystallise or unmix.", "cell": "Number 5 of 6. One cell's values scatter about the glass's.", "atoms_in_the_cell": {"Ge": 19, "Sb": 16, "Se": 63}, "structure": {"method": "A learned potential's quench, last relaxed in r²SCAN+rVV10 by our DFT code.", "cubic_cell_side_angstrom": 14.487, "positions_angstrom": {"Ge": [[2.45, 6.66, 9.06], [11.56, 10.69, 9.2], [1.05, 7.24, 2.83], [4.73, 8.14, 1.91], [9.82, 7.91, 3.59], [4.3, 1.33, 14.43], [14.21, 13.46, 4.36], [0.07, 9.33, 10.97], [13.21, 0.96, 14.33], [14.38, 9.36, 0.04], [4.91, 13.22, 6.99], [7.12, 7.85, 5.03], [7.92, 8.48, 0.43], [3.06, 2.73, 11.99], [11.81, 4.26, 7.67], [13.04, 12.58, 0.89], [8.92, 1.49, 3.77], [1.05, 10.83, 3.09], [8.85, 6.31, 12.11]], "Sb": [[9.11, 3.9, 1.32], [4.54, 11.74, 10.1], [3.14, 5.04, 5.66], [5.39, 9.36, 7.57], [10.98, 7.74, 7.02], [0.26, 12.44, 9.02], [5.58, 5.21, 10.25], [11.63, 3.56, 12.79], [6.4, 14.42, 11.6], [9.3, 12.09, 11.63], [14.07, 1.84, 10.18], [8.69, 4.17, 8.89], [5.05, 2.17, 4.99], [8.24, 13.24, 5.74], [12.05, 1.26, 5.5], [2.27, 3.12, 2.53]], "Se": [[3.45, 6.35, 11.23], [8.22, 6.16, 3.84], [8.95, 0.09, 11.0], [6.55, 0.68, 14.07], [4.87, 10.32, 0.93], [0.45, 13.96, 0.58], [7.25, 2.4, 2.4], [13.52, 3.09, 6.52], [3.83, 3.68, 14.03], [13.64, 1.02, 3.42], [12.88, 6.31, 8.13], [12.17, 9.19, 10.95], [1.69, 10.75, 0.82], [2.97, 0.44, 12.63], [4.71, 2.77, 10.28], [12.19, 12.92, 9.63], [4.52, 0.97, 7.39], [11.88, 7.34, 4.59], [6.54, 12.53, 8.6], [2.75, 7.06, 1.17], [5.58, 4.23, 6.46], [8.71, 9.64, 4.79], [12.6, 10.82, 13.88], [9.21, 10.74, 9.36], [4.45, 4.32, 2.98], [0.95, 8.53, 8.94], [13.26, 3.25, 0.39], [1.45, 0.22, 9.44], [12.75, 0.52, 12.05], [7.17, 7.43, 7.34], [9.35, 6.53, 9.82], [5.21, 9.24, 10.09], [6.75, 11.86, 12.22], [3.5, 7.57, 7.13], [6.3, 6.78, 0.77], [10.14, 8.43, 1.31], [13.16, 13.5, 6.44], [3.18, 11.7, 7.71], [7.16, 10.49, 1.41], [4.9, 8.32, 4.29], [9.74, 4.69, 6.56], [1.83, 4.64, 8.05], [8.18, 1.37, 6.04], [13.15, 11.55, 3.16], [10.69, 2.99, 3.27], [2.35, 2.42, 5.11], [8.27, 8.59, 12.57], [0.49, 5.31, 3.92], [5.83, 12.78, 4.84], [10.75, 5.96, 13.5], [7.1, 4.71, 12.37], [13.55, 7.9, 1.67], [9.43, 13.65, 3.46], [10.9, 2.87, 9.42], [0.99, 11.48, 11.35], [0.72, 7.99, 12.79], [0.95, 3.65, 11.42], [1.96, 12.69, 4.22], [1.46, 8.99, 4.44], [11.31, 14.15, 0.63], [3.59, 0.71, 2.06], [9.61, 2.28, 13.84], [12.35, 9.99, 7.11]]}}, "density": {"method": "The volume that VASP's r²SCAN+rVV10 gave after the learned potential's quench.", "known_error": "It was about 4% under the measured density in 32 chalcogenide glasses and films.", "g_per_cm3": 4.53}, "thermal_conductivity": {"method": "Calculated by the harmonic theory of Allen and Feldman, in r²SCAN+rVV10 without spin, by our plane-wave PAW DFT code. That relaxed the cell's atoms again at its volume, to 0.003 eV/Å, and found its force constants by perturbation theory, at 300 eV and Γ. They were interpolated to 4×4×4 wavevectors, with the long-ranged forces of the Born charges. A mode's diffusivity sums its couplings to the others by the heat flux, and we gave that sum's delta function a Gaussian's standard deviation of 0.38 meV, which is four spacings of the lower half of the modes. The modes have Bose–Einstein statistics, and the structure is frozen at every temperature. Anharmonicity, the long free paths of sound waves, any electrons' heat and a film's interfaces are left out.", "known_error": "It usually reads low, and it failed its check on changes. For about 35 chalcogenide glasses and films at room temperature, it gave a median of about 0.75 of the measured value, and 0.6 to 1.15 for eight in ten. Most bulk selenides read about 0.7, as did Ge₂Sb₂Te₅, the best-measured film, while one laboratory's films and two Te-rich glasses mostly read high. It followed the changes among bulk Ge–Ga–Se glasses, but among like tellurides it did worse than assuming none. Other temperatures are unchecked, and many such glasses soften or crystallise below 600 K.", "cautions": ["Some of these results are doubtful; see the notes after them."], "at_300_k_w_per_m_k": 0.143, "along_x_y_and_z_at_300_k_w_per_m_k": [0.129, 0.139, 0.162], "by_temperature_w_per_m_k": {"100 K": 0.128, "150 K": 0.137, "200 K": 0.14, "250 K": 0.142, "300 K": 0.143, "400 K": 0.145, "500 K": 0.145, "600 K": 0.145}, "notes_on_the_results": {"cautions": ["In this cell, some interpolated modes away from Γ are imaginary, and are left out."]}}, "dielectric_response": {"method": "Perturbation theory in r²SCAN+rVV10 by our DFT code, on one shifted k-point, with the ions' part from the harmonic modes at Γ. One soft mode can dominate that part in a cell.", "known_error": "These weren't checked against measurements, and defect levels in a quenched cell's gap can inflate them. In 99 chalcogenide cells the electronic constant was a median 6% above that of a method in VASP, and the static one 9%.", "electronic_dielectric_constant": 7.22, "static_dielectric_constant": 11.9, "mean_born_charges_e": {"Ge": 2.47, "Sb": 2.69, "Se": -1.43}}, "run_times": ["r²SCAN+rVV10 relaxation, perturbation theory with a field and Allen–Feldman sums in our DFT code (98 atoms): 1,086 s on 16 vCPUs (AMD EPYC)."]}